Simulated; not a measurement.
{"formula": "K3YOs2O9", "space_group": "P-3m1", "property": "Mössbauer parameters", "of": {"nucleus": "189Os"}, "method": {"name": "r²SCAN", "program": "dft", "known_error": "These runs use the DFT code's usual PAW data, as the ground state did."}, "notes": ["The parameters are for atoms at rest. Velocities are for the γ ray of 36.2 keV. The coupling is eQVzz, for the ground level's tabulated quadrupole moment Q of +860 mb (Stone, IAEA, INDC(NDS)-0833, 2021).", "The hyperfine field rests on the calculated magnetic order, leaves out its orbital and dipolar parts, which can be as large, and isn't given as a value. It has hardly been tested at this nucleus, and may be several times off.", "The isomer shift is against a source of ¹⁸⁹Ir, from the density at the nucleus by a straight line that is fitted to the measured shifts of 5 sites. So few sites, none of them in an alloy, make the known error itself unsure, and three of them are complex ions, which we calculated in salts of our own choice. We haven't compared this nucleus's calculated couplings with measured ones.", "Spin–orbit coupling is left out, which can move the gradients at and beside Os. In our tests it moved some heavy elements' by next to nothing, and Bi's in Bi₂Se₃ by over half.", "The gradients are those of the magnetic state, whose order, uneven filling of the orbitals or slight distortion can give a site a gradient or an asymmetry that the structure's symmetry forbids.", "The gradient at Os depends on how its open d shell is filled, which spin–orbit coupling, left out here, can change. In our tests on four salts of Fe with nearly degenerate d orbitals, the splittings were mostly 1.6 to 3 times too large.", "The remaining notes are on the crystal's structure and ground state.", "Without a U, r²SCAN can turn an insulating oxide or halide with moments into a metal.", "r²SCAN can give a metal moments that are too large, or that the real one lacks, and can choose the wrong order."], "caution": "Some of these results are doubtful; see the notes after them.", "values": {"sites": {"Os": {"isomer_shift_mm_per_s": -0.82, "quadrupole_coupling_mm_per_s": -0.94, "Vzz_1e21_V_per_m2": -1.32, "asymmetry": 0, "Vzz_axis": "along c", "contact_hyperfine_field_T": null}}}, "structure": {"cell": {"a": 5.669, "c": 7.033}, "sites": [["K", "1a", 0, 0, 0], ["K", "2d", "1/3", "2/3", 0.3356], ["Y", "1b", 0, 0, 0.5], ["Os", "2d", "1/3", "2/3", 0.8467], ["O", "3e", 0.5, 0, 0], ["O", "6i", 0.1789, 0.8211, 0.6918]], "relaxed_in": "r²SCAN", "starting_structure": "a calculated one from the Alexandria database"}, "ground_state": {"method": "r²SCAN", "program": "dft", "energy_above_hull_meV_per_atom": 0, "magnetic_order": "antiferromagnetic", "kind_of_order_is_decided_in_this_method": false}, "notes_on_the_results": {"notes": ["At Os, a coarser mesh of k-points changes the quadrupole coupling by 0.17 mm/s.", "At Os the calculation gives a contact hyperfine field of size 24.3 T.", "By Löwdin's projections in the DFT code, Os's d orbitals hold 5.69 electrons, and dxy + dx²−y² − (dxz + dyz)/2 − dz² is −0.03, with z along the axis of Vzz. These counts move charge from anions to cations, so they compare only between sites with like neighbours, and to about 0.03 electron. A positive imbalance makes Vzz more positive, but uneven p orbitals, which aren't counted, often outweigh it.", "The remaining notes are on the crystal's structure and ground state.", "The magnetic order is undecided, since the lowest states are too close to rank with confidence."]}, "run_times": {"this_property": ["r²SCAN single point with electric field gradients (30 atoms, 243 k-points, spin-polarised): 5.3 min on 4 vCPUs (Intel Xeon).", "r²SCAN single point with electric field gradients on a coarser k-mesh as a check (30 atoms, 144 k-points, spin-polarised): 3.3 min on 4 vCPUs (Intel Xeon).", "r²SCAN single point (30 atoms, 243 k-points, spin-polarised): 19 s on 16 vCPUs (AMD EPYC).", "Together these used 39 vCPU-minutes."]}}